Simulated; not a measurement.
{"formula": "Zn2GeSiN4", "space_group": "I-4", "property": "point defect", "of": {"defect": "Si vacancy"}, "method": {"name": "r²SCAN supercell at one k-point, searched from several starting structures in PBEsol, corrected for its size, and set against HSE06's band edges", "program": "VASP 6.6.1, with our DFT code for the band edges and the permittivity, and pydefect 0.10.1 for the correction", "known_error": "This sort of defect wasn't checked systematically, but donors' levels deeper than 0.1 eV were 0.4 eV from measured ones on average, and anion vacancies' 0.6 eV; formation energies were 0.5 eV off for Schottky and Frenkel pairs, nearly all in halides, and a like calculation of neutral oxygen vacancies was 0.8 eV off."}, "notes": ["Charges from +4 to −4 were calculated, in a supercell of 80 atoms whose images lie 9.6 Å apart. There, at one mean-value k-point, away from Γ, VASP relaxed 60 defect structures with PBEsol, and then, with r²SCAN, the best at each charge that the defect held. A relaxation stops, often at its first step in the second functional, once it is predicted to gain under 4 meV more in the first or 8 meV in the second, and that gain is counted. One that runs out of steps may have up to 50 meV left. The size correction (after Kumagai and Oba) uses a static permittivity of 9.5 to 9.8 by axis.", "The remaining notes are on the crystal's structure and ground state.", "The gap in r²SCAN is typically 20 to 30% too narrow, by our tests."], "caution": "Some of these results are doubtful; see the notes after them.", "values": {"host_band_gap_eV": 4.0, "stable_charges": [4, 3, 2, 1, 0, -2, -3, -4], "further_charges_may_be_stable": true, "transition_levels": [{"charges": "+4/+3", "above_valence_band_eV": 0.57, "below_conduction_band_eV": 3.44}, {"charges": "+3/+2", "above_valence_band_eV": 0.6, "below_conduction_band_eV": 3.4}, {"charges": "+2/+1", "above_valence_band_eV": 1.44, "below_conduction_band_eV": 2.57}, {"charges": "+1/0", "above_valence_band_eV": 2.05, "below_conduction_band_eV": 1.95}, {"charges": "0/-2", "above_valence_band_eV": 3.07, "below_conduction_band_eV": 0.93}, {"charges": "-2/-3", "above_valence_band_eV": 3.31, "below_conduction_band_eV": 0.69}, {"charges": "-3/-4", "above_valence_band_eV": 3.74, "below_conduction_band_eV": 0.27}], "formation_energy_with_fermi_level_at_valence_band_top_eV": {"+4": 2.36, "+3": 2.92, "+2": 3.53, "+1": 4.96, "0": 7.01, "-1": 10.26, "-2": 13.16, "-3": 16.47, "-4": 20.21}, "formation_energy_with_fermi_level_in_mid_gap_eV": 6.96, "growth_for_these_energies": {"chemical_potentials_from_elements_at_0_K_eV": {"Si": -2.52}, "in_equilibrium_with": ["the phases into which the crystal would decompose, in its place", "elemental Ge", "elemental Zn", "solid ZnGeN₂ from the Materials Project", "solid ZnSiN₂ from the Materials Project"]}, "unpaired_electrons": {"+4": 0, "+3": 1, "+2": 0, "+1": 1, "0": 0, "-2": 2, "-3": 1, "-4": 0}, "capture_of_a_carrier": {"charge_before": 0, "captures": "hole", "zero_phonon_line_eV": 2.05, "relaxation_energy_eV": 0.62, "mean_phonon_energy_meV": 65, "huang_rhys_factor": 9.6, "classical_barrier_to_nonradiative_capture_eV": 0.82, "emission_peak_if_radiative_eV": 1.43, "emission_width_at_300_K_eV": 0.51}}, "structure": {"cell": {"a": 4.496, "c": 8.515}, "sites": [["Zn", "2a", 0, 0, 0], ["Zn", "2c", 0, 0.5, 0.25], ["Ge", "2b", 0, 0, 0.5], ["Si", "2d", 0, 0.5, 0.75], ["N", "8g", 0.2059, 0.2607, 0.6299]], "relaxed_in": "r²SCAN", "starting_structure": "a calculated one from the Open Quantum Materials Database"}, "ground_state": {"method": "r²SCAN", "program": "our DFT code", "energy_above_hull_meV_per_atom": 9, "magnetic_order": "none"}, "notes_on_the_results": {"notes": ["Aligned by the mean electrostatic potential, HSE06's valence-band top lies 0.70 eV below r²SCAN's, and its conduction-band bottom 0.25 eV above r²SCAN's, whose gap is 3.05 eV with the supercell's settings. Unless it is said below, a deep level stays put while those edges move, so its depth changes by that edge's shift.", "The level (0/−2) takes more than one electron at once (negative U), and there the charge −1 lies 0.17 eV higher.", "At a charge of −4, its 4 nearest N (at first 1.75 Å away) move about 0.2 Å outwards. At a charge of −3, with one unpaired electron and 74% of the atoms' spin on three N, its 4 nearest N (at first 1.75 Å away) move about 0.2 Å outwards. At a charge of −2, with two unpaired electrons and 69% of the atoms' spin on three N, its 4 nearest N (at first 1.75 Å away) move about 0.2 Å outwards. At a charge of 0, one N atom nearby moves 1.9 Å, into the empty site, and then has 3 N at 1.48 to 1.52 Å. At a charge of +1, with one unpaired electron and 46% of the atoms' spin on one N, one N atom nearby moves 2.1 Å, into the empty site, and then has 3 N at 1.43 Å.", "By these energies the crystal can't form from N₂ at 1000 K and 1 bar (−1.03 eV for N), so, of the growths that its competing phases allow, the one that needs the least of that gas is taken, whether or not it is the best. These energies put the crystal 9 meV per atom above its competing phases of other formulas, which is within the functional's error, so it is taken as level with them, which narrows the chemical potentials' range or fixes them.", "At a charge of 0 the defect can capture a hole from the valence-band top, which frees 2.05 eV. The atoms then move, by 1.4 amu^½ Å in mass-weighted distance, and give 0.62 eV to phonons, so the emission peaks at 1.43 eV. Of that relaxation, 0.16 eV is the correction for the cell's size, mostly for the ions' polarisation beyond it. The motion and its forces are only those within the cell. By the forces that set off that motion, the phonons' mean energy is 65 meV, and so the Huang–Rhys factor is 9.6. That makes the band 0.47 eV wide at half its height in the cold, and 0.51 eV at 300 K. The two states' parabolas cross 0.82 eV up, which is the classical barrier to capture without light. Any error in HSE06's gap passes into these energies. Stiff modes rule the phonons' mean energy, so the Huang–Rhys factor is a lower bound. In our tests in GaN, this method's emission peaks were 0.15 to 0.9 eV too low.", "At a charge of −2 or above, the vacancy's holes can bond the anions around it in many ways. So further starting structures brought those anions together, or moved one towards the empty site. The most promising new structures, if any, were also relaxed in r²SCAN, and count where it finds them clearly lower. A still lower one isn't ruled out. That near the conduction-band bottom, and at so high a charge, (−3/−4) may not lie in the gap at all, given the error of the correction for the cell's size.", "With the Fermi level at the conduction-band bottom, Ge on Si's site and a distant vacancy of Ge together cost 0.6 eV less, so there this vacancy may turn into such a pair.", "The size correction reaches 4.4 eV, so the energy at a charge of +4, −3 and −4 is less sure. The level (+4/+3) lies inside r²SCAN's own valence band, and would leave the gap if it moved with that edge to HSE06's. The level (+3/+2) lies inside r²SCAN's own valence band, and would leave the gap if it moved with that edge to HSE06's. The charge +3 is stable by only 0.02 eV, which is within this method's error, so it may not be stable at all. Its structure at a charge of +4, +3 and +2 isn't described here, and may differ by bonds that are broken or made. Each charge's spin was chosen at a k-point that splits degenerate levels, and in PBEsol unless another came close there, so a higher one may be the true one. At a charge of 0 and +1 it has in effect become N on Si's site beside a vacancy of N. No barrier to that change was calculated, so a plain vacancy may persist, with other levels. Only the nearest neighbours are listed, so longer bonds may be left out. HSE06 often makes so wide a gap too narrow, by a few tenths of an eV or, in the widest, by over 2 eV, so levels may lie further from one edge or both than is given, and one just inside the true gap may be missed. The edges' error also passes into the formation energies of charged states, and of those with a shallow or localised carrier.", "Another form of this crystal is 4 meV per atom lower, so this one may be unstable to a distortion that this supercell can't hold."]}, "run_times": {"this_property": ["Our DFT code, r²SCAN single point (8 atoms, 5×5×5 k-mesh): 5 s on 4 vCPUs (AMD EPYC).", "Our DFT code, HSE06 single point with band energies (8 atoms, 75 k-points, bands at 3 k-points): 25 s on 16 vCPUs (AMD EPYC).", "Our DFT code, r²SCAN single point with band energies (8 atoms, 245 k-points, bands at 4 k-points): 7 s on 4 vCPUs (AMD EPYC).", "Our DFT code, r²SCAN DFPT Γ-point phonons, permittivity and Born charges with their ground state (8 atoms, 5×5×5 k-mesh, further k-points of its own for the field's response): 21 s on 16 vCPUs (Intel Xeon).", "pydefect, finite-size charge corrections, 66 runs: 2 to 6 s each on 4 vCPUs, summing to 2.8 min.", "Its runs, timed or not, include those on the perfect crystal, and any on an element, but not those behind its hull of competing phases."]}}